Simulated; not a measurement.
{"formula": "Ba3Ag4Sn4", "space_group": "Immm", "property": "electric field gradients and quadrupole couplings", "method": {"name": "r²SCAN", "program": "dft", "known_error": "In our tests on 74 crystals, 83 quadrupole couplings of various elements lay typically 10% from the measured ones, and within 25% four times in five, though small ones can be far off."}, "notes": ["The gradients are for atoms at rest. Vzz is the tensor's principal value of largest size. A coupling is the size of eQVzz/h, for the isotope's tabulated quadrupole moment Q (Stone, IAEA, INDC(NDS)-0833, 2021). A site's number counts its element's sites in the structure's order.", "Spin–orbit coupling is left out, which can move the gradients at and beside Sn. In our tests it moved some heavy elements' by next to nothing, and Bi's in Bi₂Se₃ by over half."], "caution": "Some of these results are doubtful; see the notes after them.", "values": {"sites": {"Ba1": {"Vzz_1e21_V_per_m2": 4.62, "asymmetry": 0.22, "Vzz_axis": "along c", "isotope": "137Ba", "quadrupole_coupling_size_MHz": 26.4, "highest_NQR_line_MHz": 13.3}, "Ba2": {"Vzz_1e21_V_per_m2": 2.47, "asymmetry": 0.51, "Vzz_axis": "along b", "isotope": "137Ba", "quadrupole_coupling_size_MHz": 14.1, "highest_NQR_line_MHz": 7.36}, "Ag1": {"Vzz_1e21_V_per_m2": -0.66, "asymmetry": 0.77}, "Ag2": {"Vzz_1e21_V_per_m2": 13.7, "asymmetry": 0.17}, "Sn1": {"Vzz_1e21_V_per_m2": 6.72, "asymmetry": 0.14}, "Sn2": {"Vzz_1e21_V_per_m2": 3.07, "asymmetry": 0.96}}}, "structure": {"cell": {"a": 4.872, "b": 4.876, "c": 27.849}, "sites": [["Ba", "2a", 0, 0, 0], ["Ba", "4j", 0.5, 0, 0.348], ["Ag", "4i", 0, 0, 0.2496], ["Ag", "4j", 0.5, 0, 0.0986], ["Sn", "4i", 0, 0, 0.4489], ["Sn", "4j", 0.5, 0, 0.1987]], "relaxed_in": "r²SCAN", "starting_structure": "a calculated one from the Alexandria database"}, "ground_state": {"method": "r²SCAN", "program": "dft", "energy_above_hull_meV_per_atom": 22, "magnetic_order": "none"}, "notes_on_the_results": {"notes": ["At Ba2, a coarser mesh of k-points changes the gradient by 5%.", "At Ag1, Ag2, Sn1 and Sn2, a coarser mesh of k-points may change the gradient by up to a quarter, or by 0.04 × 10²¹ V/m² where it is small.", "Where the asymmetry is near 1, Vzz's sign and axis say little."]}, "run_times": {"this_property": ["r²SCAN single point with electric field gradients (11 atoms, 640 k-points): 22 s on 16 vCPUs (AMD EPYC).", "r²SCAN single point with electric field gradients (11 atoms, 280 k-points): 42 s on 4 vCPUs (AMD EPYC).", "Together these used 8.7 vCPU-minutes."]}}